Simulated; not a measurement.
{"formula": "V3OF11", "space_group": "P1", "property": "Bader charges", "method": {"name": "r²SCAN+U+rVV10 (U = 1 eV on V), with Bader's analysis of the density", "program": "our DFT code", "known_error": "In our tests on over 100 crystals, our DFT code's and VASP's mean charges of an element differed by 0.01 e in the median, and by about 0.3 e at most, in perchlorates, where our DFT code's match a calculation with all the electrons."}, "notes": ["Sites are numbered by element in the order of the structure's list, and are given only where an element's atoms differ by 0.05 e or more.", "A Bader charge is not an oxidation state: in a salt it's usually smaller, and in an alloy it also counts how the atoms share the space.", "Our own script averages the atoms' charges, and gives any maximum of the density on a bond between two like atoms of a non-metal or metalloid to those atoms.", "The remaining notes are on the crystal's structure and ground state.", "In our tests on five chlorides and bromides, the gap in r²SCAN with a U was up to 1.5 eV too narrow. We have tested no fluoride, whose gap may be several eV too narrow.", "r²SCAN+U+rVV10 can choose the wrong magnetic order, or give one to a crystal that really has none.", "A U can give moments to a compound with one d electron that really has none, as it does the metal SrVO₃, and VO₂, whose ions really pair."], "caution": "The crystal's structure or ground state is in some doubt; see the notes after the results.", "values": {"mean_charges_e": {"V": 2.45, "O": -0.79, "F": -0.6}, "charges_of_unlike_sites_e": {"V1": 2.41, "V2": 2.42, "V3": 2.52, "F1": -0.66, "F2": -0.67, "F3": -0.53, "F4": -0.66, "F5": -0.54, "F6": -0.57, "F7": -0.66, "F8": -0.53, "F9": -0.55, "F10": -0.52, "F11": -0.66}, "mean_basin_volumes_Å3": {"V": 6.6, "O": 13.2, "F": 13.3}}, "structure": {"cell": {"a": 4.86, "b": 5.404, "c": 7.503, "alpha": 99.9, "beta": 111.97, "gamma": 91.61}, "sites": [["V", "1a", 0, 0, 0], ["V", "1a", 0.0472, 0.194, 0.6479], ["V", "1a", 0.5, 0.5625, 0.3033], ["O", "1a", 0.2978, 0.3128, 0.1614], ["F", "1a", -0.2108, 0.4089, 0.4809], ["F", "1a", 0.2769, 0.8055, 0.1664], ["F", "1a", 0.338, 0.6412, 0.4724], ["F", "1a", 0.2488, -0.0006, 0.8412], ["F", "1a", 0.2369, 0.4663, 0.8094], ["F", "1a", 0.264, 0.1435, 0.5076], ["F", "1a", 0.7834, 0.9245, 0.5003], ["F", "1a", 0.8197, 0.0938, 0.1528], ["F", "1a", 0.7515, 0.6126, 0.1946], ["F", "1a", 0.8011, 0.7283, 0.8447], ["F", "1a", 0.7984, 0.198, 0.8195]], "relaxed_in": "r²SCAN+U+rVV10 (U = 1 eV on V)", "starting_structure": "a calculated one from the Materials Project"}, "ground_state": {"method": "r²SCAN+U+rVV10", "program": "our DFT code", "energy_above_hull_meV_per_atom": 35, "magnetic_order": "ferromagnetic", "kind_of_order_is_decided_in_this_method": false}, "notes_on_the_results": {"notes": ["The remaining notes are on the crystal's structure and ground state.", "The crystal's relaxation moved far from the starting structure.", "Another structure of this formula, one from the Materials Project in space group Pc, lies 33 meV per atom below the crystal.", "The magnetic order is undecided, since the lowest states are too close to rank with confidence."]}, "run_times": {"this_property": ["Our DFT code, r²SCAN+U+rVV10 single point with Bader charges (15 atoms, 256 k-points, spin-polarised): 65 s on 16 vCPUs (Intel Xeon)."]}}